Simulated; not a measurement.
{"material": "amorphous Ge₂₀Te₅₈S₂₂", "nominal_atomic_percent": {"Ge": 20.0, "S": 22.0, "Te": 58.0}, "how_its_cells_were_made": "A learned potential (a NEP) cooled 6 melts of about 100 atoms (starting temperature 1200 K) at 0.7 K/ps, under 0.3 GPa, and another, PET-MAD, annealed them. VASP, in r²SCAN+rVV10 without spin, then relaxed each glass's atoms and volume at 0 K. The melts were cooled under a load, which was chosen to bring six trial glasses near their measured densities. So fast a quench leaves more disorder than a real glass has, and the composition may really crystallise or unmix.", "cells": 6, "density": {"method": "The volume that VASP's r²SCAN+rVV10 gave after the learned potential's quench.", "known_error": "It was about 4% under the measured density in 32 chalcogenide glasses and films.", "g_per_cm3": 4.8}, "thermal_conductivity": {"method": "Calculated by the harmonic theory of Allen and Feldman, in r²SCAN+rVV10 without spin, by our plane-wave PAW DFT code. That relaxed each cell's atoms again at its volume, to 0.003 eV/Å, and found its force constants by perturbation theory, at 300 eV and Γ. They were interpolated to 4×4×4 wavevectors, with the long-ranged forces of the Born charges. Those forces are left out in cells 1, 3, 4 and 5, and the levels there are smeared by 0.05 eV. A mode's diffusivity sums its couplings to the others by the heat flux, and we gave that sum's delta function a Gaussian's standard deviation of 0.34 to 0.36 meV, which is four spacings of the lower half of the modes. The modes have Bose–Einstein statistics, and the structure is frozen at every temperature. Anharmonicity, the long free paths of sound waves, any electrons' heat and a film's interfaces are left out.", "known_error": "It usually reads low, and it failed its check on changes. For about 35 chalcogenide glasses and films at room temperature, it gave a median of about 0.75 of the measured value, and 0.6 to 1.15 for eight in ten. Most bulk selenides read about 0.7, as did Ge₂Sb₂Te₅, the best-measured film, while one laboratory's films and two Te-rich glasses mostly read high. It followed the changes among bulk Ge–Ga–Se glasses, but among like tellurides it did worse than assuming none. Other temperatures are unchecked, and many such glasses soften or crystallise below 600 K.", "numerical_tests": "In tests on about ten chalcogenide cells, another k-point moved the value at 300 K by up to 4%, and the recommended 500 eV by about 1% at most. Leaving out the Born charges' forces lowered it by 2 to 6%. VASP's force constants, with our own sum, gave 7% more in one cell. Twice the atoms moved GeSe₂'s by −1 ± 3%.", "at_300_k_w_per_m_k": 0.127, "its_standard_error_over_the_cells": 0.003, "by_cell_at_300_k_w_per_m_k": {"1": 0.123, "2": 0.131, "3": 0.133, "4": 0.125, "5": 0.117, "6": 0.13}, "thermal_diffusivity_at_300_k_mm2_per_s": 0.107, "by_temperature_w_per_m_k": {"100 K": 0.118, "150 K": 0.123, "200 K": 0.125, "250 K": 0.126, "300 K": 0.127, "400 K": 0.127, "500 K": 0.128, "600 K": 0.128}, "notes_on_the_results": {"cautions": ["Cell 3: Its response to a field was very uneven, or off by over 10% by the program's estimate, so it was run again without the field."]}}, "minimum_thermal_conductivity": {"method": "Cahill and Pohl's formula, for comparison, with the speeds of sound from Voigt's averages of VASP's r²SCAN+rVV10 elastic constants. For those a learned potential proposed how the ions follow a strain.", "known_error": "It reads high. For about 35 chalcogenides, the value at 300 K was a median 1.3 times the measured one, and 1.1 to 2.1 for eight in ten. Such cells' Young's moduli average about 14% under the measured ones, so the speeds are probably a little low.", "longitudinal_and_transverse_speeds_km_per_s": [2.3, 1.28], "at_300_k_w_per_m_k": 0.26, "at_high_temperature_w_per_m_k": 0.26}, "thermodynamics": {"method": "Our harmonic sums over the same r²SCAN+rVV10 modes of our DFT code, at constant volume.", "known_error": "They weren't checked against measurements. They leave out anharmonicity, expansion, the glass transition and the configurational entropy.", "heat_capacity_j_per_g_k": {"100 K": 0.187, "150 K": 0.217, "200 K": 0.232, "250 K": 0.241, "300 K": 0.247, "400 K": 0.253, "500 K": 0.256, "600 K": 0.257}, "vibrational_entropy_at_300_k_j_per_k_and_mole_of_atoms": 43.4, "zero_point_energy_mev_per_atom": 26.1}, "vibrations": {"method": "Our sums over the same harmonic r²SCAN+rVV10 modes and Allen–Feldman diffusivities of our DFT code, with the cells pooled. A participation ratio is 1 where all atoms share a mode's energy equally.", "known_error": "They weren't checked against measurements. In four cells of various glasses, VASP's wavenumbers agreed within about 5 cm⁻¹ (root mean square). So small a cell describes the lowest band poorly, and overstates a localised mode's participation ratio.", "columns": ["per cent of the modes", "their mean diffusivity in mm²/s", "per cent of the conductivity at 300 K", "their mean participation ratio at Γ", "per cent of the infrared intensity at Γ, by the Born charges of cells 2 and 6"], "by_wavenumber_per_cm": {"0 to 50": [20.1, 0.268, 53.2, 0.37, 4.8], "50 to 100": [27.8, 0.128, 34.9, 0.36, 11.0], "100 to 150": [16.1, 0.044, 6.9, 0.2, 14.8], "150 to 200": [13.9, 0.025, 3.2, 0.14, 5.3], "200 to 250": [7.1, 0.008, 0.5, 0.06, 8.5], "250 to 300": [0.8, 0.003, 0.0, 0.03, 2.7], "300 to 350": [5.1, 0.011, 0.5, 0.06, 18.6], "350 to 400": [7.5, 0.012, 0.7, 0.08, 29.1], "400 to 450": [1.6, 0.008, 0.1, 0.07, 5.1]}}, "run_times": ["r²SCAN+rVV10 relaxation, perturbation theory and Allen–Feldman sums in our DFT code, 4 runs (100 atoms): 876 to 992 s each on 16 vCPUs (AMD EPYC, Intel Xeon).", "r²SCAN+rVV10 relaxation, perturbation theory with a field and Allen–Feldman sums in our DFT code, 3 runs (100 atoms): 1,144 to 1,181 s each on 16 vCPUs (AMD EPYC)."]}